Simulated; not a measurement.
{"film": "Ru", "face": "Ru(10-15)", "precursor": "Ru(tmm)(CO)3", "co_reactants": ["H2O"], "abbreviations": {"tmm": "trimethylenemethane, C4H6"}, "about": "A calculated cycle of thermal atomic layer deposition (ALD), in growth on one face of the film itself, so it says nothing of nucleation on another material. Its values are calculated, and use a measurement only where they say so. The precursor and the process may never have been tried, and volatility wasn't calculated. * marks an adsorbed species, (g) a gas and (s) a solid. Formulas show which atoms are joined, and no multiple bonds.", "caveat": "In rev-vdW-DF2's tests of this slab with Cl, CO and an adatom, a finer k-mesh than the energies' moved an energy of adsorption by up to 0.01 eV (0.6%), a wider cell (where the site was the same) by 0.01 eV (0.6%), and more held layers by 0.13 eV (7.0%), where the percentages are of those energies' mean size.", "series": ["Thermal ALD on Ru(10-15) with H2O, in which the metal's precursor changes", "Thermal ALD on Ru(10-15) from Ru(tmm)(CO)3, in which the co-reactant changes", "Thermal ALD from Ru(tmm)(CO)3 and H2O, in which the film or its face changes"], "conditions": "Ru(tmm)(CO)3 at 10 Pa for 2 s, then H2O at 100 Pa for 10 s, each followed by 5 s in vacuum.", "method": {"slab": "The slab was cut from the crystal at rev-vdW-DF2's lattice (a = 2.711, c = 4.276 Å), and is 7.2 Å thick, with its lowest 50% of atoms held. It has narrow (0001) terraces, between steps of both close-packed sorts.", "dft": "Plane-wave PAW DFT in our DFT code. Each adsorbed fragment and each step was calculated alone on a slab about 11 to 14 Å wide. Learned potentials proposed poses and paths, and rev-vdW-DF2 gave the structures and the adsorbates' harmonic vibrations. r²SCAN+rVV10, optB88-vdW and RPBE are single points on those. optB88-vdW is close kin to rev-vdW-DF2, so their agreement shows little. RPBE has no dispersion, and can leave a molecule unbound on those structures, which acts as a false barrier to its landing, so its kinetics means little for bulky precursors.", "network": "The steps were listed by rule: the loss of each ligand, the scissions of small fragments, chosen transfers of H and of ligands, and the ways to volatile products. A step outside that list may be faster. A metal complex or silane that any of our cycles doses is taken only in the pose in which it lands, even where a step makes it on the face. Some have a form that is lower by 0.2 to about 2 eV, so such a step can be far too slow. A larger ligand breaks down only by the one or two routes that a rough search with the learned potential PET-MAD found easiest, and takes H in one order. That choice matters: for one Ru precursor, adding other cycles' carbon fragments cut the growth 7 to 600 times, and the precursor's own deposition thousands of times.", "rates": "Harmonic transition-state theory, on the adsorbates' own modes less a saddle's lowest, with those under 50 cm⁻¹ raised to that, and ideal gases with their full entropy. There's no tunnelling, and equivalent paths count once. Diffusion and a molecule's landing in its adsorbed state are assumed to have no barrier. An atom joins or leaves a solid, with no barrier, as a bare adatom. On a flat face a lone one usually lies well above the solid, so the last ligand may leave more easily at a real step or island. A metal atom can also do so with one of the face's O, as at a kink, and in a further run with one halogen. Either can give etching, which may or may not be real. Where DFT's layers of a compound film's own elements, or of Al or Zn, gather into islands, atoms also pass straight between those and the solids, which can speed etching as well as growth, though a step's values are a lone adatom's. Other atoms first have to leave theirs.", "simulation": "Our own mean-field rate equations, with 15 sites a nm² and nothing fitted to measurements, ran from the clean face for up to 100 cycles. Residues can go on building up for thousands, so even a growth that isn't marked as still changing may later fall, or stop. By-products never return, one with a metal, Si or B but no C or H leaves no faster than its vapour pressure in that functional allows (where it isn't also a reactant, and the calculated solids and 100 Pa of O2 can make it up; RPBE's is often many powers of ten above the others', and can give false etching), and the face keeps its structure. In a cycle, residues stay on top and block the face, and a solid that their chemical potentials favour is only noted. The precursor was also run by itself, on the steps that all its cycles on this face share, and once more with its metal's carbides, nitrides, oxides and phosphides free to grow and one atomic layer of the film within reach. Any carbon of its own can also become graphite, with no barrier, in a third such run, and in no other. In those three its own O, and its N except on a nitride, are crowded as its other fragments are. No other solid has a surface of its own, so the model can miss the growth of an oxide that ends a real window. The cycles ended sooner only where they repeated exactly, or were very slow to integrate. Any others are marked as still changing if their deposit varied by over 5% plus 0.005 atoms a nm² in the last 30, unless they swing. A swing's mean can depend on the time steps. Bare foreign adatoms that are under 1e-20 a site name no solid, unless the face also holds islands of them, or bare carbon chains.", "crowding": "A fragment's binding weakens as in DFT's layers of it, or of one with the same two or more atoms other than H, and steeply beyond the densest, which a small cell can make too sharp for a large ligand. Any other, and NH3, is raised by the layer's spreading pressure times its van der Waals footprint, and if it's volatile by at most its binding. Any attraction in DFT's layers is left out, unless single atoms gather into islands. A gas with a calculated vapour pressure counts as volatile above 1e-4 Pa, a sharp switch that can itself start or stop the growth. Only this cycle's own layers lend their curves, so another cycle on this face may crowd the same fragment differently. A molecule that may lie on top of the layer takes almost no room, so one that evaporates slowly can pile up past a layer. A metal complex's saddle is raised as its reactants are, and any other by the mean of its two sides. There are no hydrogen bonds between unlike species, so NH3 and H2O are hindered too much. In 5678 of our rev-vdW-DF2 calculations of a fragment or a saddle in a layer of another, made after this rule was chosen, the mean rise was 0.52 eV, and 0.80 eV by this rule, whose mean error was 0.50 eV (77% of the rises' mean size). 40% of those layers were of O, CO, Cl or F, and 75% on pure metals. A full layer can jam, since a step's products need their whole size in it, which can give a false lack of growth. Growth can be very sensitive to those sizes: making one residue 7% smaller cut one cycle's a hundredfold, and giving fragments that differ only in H their own sizes, in place of one, moved some onsets by over 200 K, in several functionals alike. The model also assumes that H crowds only H, that bare metal atoms crowd only each other, that a co-reactant's own O, N, halogen, Si, B, Al or Zn species crowd only each other (but for O beside a halide or oxide precursor), and that all the rest crowd each other. In DFT's layers those groups do crowd each other. The assumption stands in for a real layer's defects and for reactions on top of it, so the groups' amounts can add up to more than a real face holds. One further run has a single group. Where a layer was calculated in two cells, and its lone fragment binds more strongly in the wider one than in the narrower, that gain is left out, as is any smaller repulsion."}, "checks_against_measurements": ["This model missed our pass mark against published processes (70% of each outcome right, and temperatures within 50 K, better than guessing their median and 75% in order). So did an earlier version, whose cases guided its changes. It ran at its own doses, on flat faces, and is fitted to no case, but wasn't built blind to any. Growth counted, self-limited or not, at any temperature that the paper tried, unless one foreign solid stayed favoured. The figures are rev-vdW-DF2's. Its new cases are too few for a pass. Of 6 processes that grew the metal, it grew it in 3, but all of those are just old cases with one more dose. In 6 that grew an oxide or a nitride, it grew no metal, but nothing else either. For 7 precursors, its temperatures of decomposition were a mean 219 K from the published ones (42% of the absolute temperature; +162 K with its sign), or 120 K (23%; +40 K) if their carbon can become graphite, against 85 K for guessing their median. Many of the published ones are only upper bounds, and one is disputed. On the old cases, which are no test of the changes, it grew the metal in 19 of the 24 that did (RPBE in 4, and rev-vdW-DF2 in 2 if every adsorbate crowds every other), and wrongly in 3 of the 11 that didn't. It was off by 78 K (16%; +58 K) in 18 lowest reported temperatures of growth, against 47 K for guessing, and by 267 K (50%; +255 K) in 8 of decomposition, or 126 K (24%; +37 K) with graphite, against 86 K. Temperatures outside 50 to 650 °C count as those ends, and without graphite 9 of the 15 precursors didn't decompose below 650 °C. Most of the processes that grew the metal burn the ligands of Ru, Rh or Ir, and none confirms the model's growth from a chloride, or of a silicide or an aluminide.", "Against the tabulated enthalpies of 26 whole reactions of 12 precursors (halides, carbonyls and RuO₄), for each molecule of precursor, the mean absolute error was 1.57 eV (47% of the mean size) in rev-vdW-DF2, 1.59 (47%) in r²SCAN+rVV10, 1.94 (57%) in optB88-vdW and 1.76 (52%) in RPBE. Every one was too far uphill in every method, so the methods' spread doesn't show this error. VASP repeated three of them in all but RPBE, and was a further 0.05 to 0.36 eV uphill (2% to 13% of the error). In rev-vdW-DF2, 93 differences between them of over 0.3 eV (5.1 on average) were 15% off, and 95% had the right sign. So rev-vdW-DF2 missed our pass mark (0.5 eV and 15%). For 3 that burn two precursors' ligands, the mean absolute error was 5.53 eV (8.9% of the mean size) in rev-vdW-DF2, 4.46 (7.1%) in r²SCAN+rVV10, 5.67 (9.1%) in optB88-vdW and 4.88 (7.8%) in RPBE. So rev-vdW-DF2 missed our pass mark (the same).", "Against 15 barriers of small molecules on Ru, Rh, Ir and NiAl, derived from measurements (three are those of functionals that match molecular beams, one of them RPBE), the mean absolute error was 0.41 eV (46% of the mean size) in rev-vdW-DF2, 0.50 (55%) in r²SCAN+rVV10, 0.35 (39%) in optB88-vdW and 0.16 (18%) in RPBE. On average rev-vdW-DF2 put the 7 from the gas 0.56 eV (77%) too low, the 5 splittings on the surface 0.29 eV (31%) too low and the 3 recombinations 0.28 eV (22%) too high. In rev-vdW-DF2, 29 differences between them of over 0.2 eV (0.87 on average) were 58% off, and 86% had the right sign. So rev-vdW-DF2 missed our pass mark (0.2 eV and 25%, with differences under 50% off and 85% right in sign). RPBE met it. Trends between faces are barely tested. No measured case had a halogen, a precursor or a large ligand, or was on Mo or a silicide.", "Against 9 binding energies of H, O and small molecules on Ru, Rh and Ir, derived from measurements, the mean absolute error was 0.33 eV (29% of the mean size) in rev-vdW-DF2, 0.49 (43%) in r²SCAN+rVV10, 0.33 (29%) in optB88-vdW and 0.29 (25%) in RPBE. In rev-vdW-DF2, all of them were too strong. RPBE's error is mostly that of NH₃ and two alkanes, which it binds too weakly or not at all. In rev-vdW-DF2, 7 differences between them of over 0.2 eV (0.61 on average) were 25% off, and 100% had the right sign. So rev-vdW-DF2 missed our pass mark (0.2 eV and 25%, with differences under 50% off and 85% right in sign). Trends between faces are barely tested. No measured case had a halogen, a precursor or a large ligand, or was on Mo or a compound."], "this_network": {"fragments": 61, "steps": {"with a saddle": 88, "with no saddle on their lowest proposed path": 1}, "layers": 11}, "how_steps_are_given": "Each functional's list is the reaction energy and the barrier (electronic, in eV), and log10 of the rate constant per second at 200, 300 and 400 °C. All are for the bare face, and count from reactants that lie apart, so crowding changes them. A rate is the constant times each reactant's coverage, and a landing's is for one site at its dose's pressure. The bonds and the prefactor are rev-vdW-DF2's, and the prefactor goes with the electronic barrier at 300 °C. The lists of fastest steps rank only scissions, chosen transfers and desorption, and not additions or most other reverse steps, which may be faster.", "cycle": {"simulation": "rev-vdW-DF2's at 300 °C", "outcome": "self-limited growth", "its last cycle's balance for each Ru atom, to two figures, without traces but with side reactions, which an endless supply of gas can make huge": "Ru(tmm)(CO)3(g) + 7.2 H2O(g) → Ru(s) + 3.2 CO2(g) + 3.8 CO(g) + 10 H2(g)", "route": "One closed route along that cycle's net flows, for one unit of Ru. Others run beside it, so its net reaction needn't be the balance.", "net": {"reaction": "Ru(tmm)(CO)3(g) + 11 H2O(g) → Ru(s) + 7 CO2(g) + 14 H2(g)", "electronic energy, and free energy at 200, 300 and 400 °C with each gas at 1 bar, in eV": {"rev-vdW-DF2": [3.61, -3.24, -4.16, -5.12], "r²SCAN+rVV10": [4.73, -2.12, -3.04, -4.0], "optB88-vdW": [3.16, -3.69, -4.61, -5.57], "RPBE": [3.33, -3.52, -4.44, -5.4]}, "agreement": "The functionals agree on the sign at 300 °C, where they differ by up to 1.57 eV, or 39% of its mean size.", "by_other_methods": {"about": "Enthalpy at 298 K, partly from measurement. The gases and the solid's free atoms are in each method, in Gaussians, with rev-vdW-DF2's vibrations. The atoms condense by their elements' measured enthalpies of sublimation (CRC Handbook, 2000), and a compound forms from its elements in rev-vdW-DF2. It has no spin–orbit coupling, whose lowering of a heavy atom would put deposition further downhill. No rate or simulation uses it. Against the tabulated enthalpies of 12 reductions of gaseous halides and oxides by H₂, the mean absolute error was 0.46 eV (20% of the mean size) in ωB97M-V, 0.55 (23%) in ωB97M(2) and 0.35 (15%) in CCSD(T). So ωB97M-V missed our pass mark (0.5 eV and 15%). On the 26 reactions by which the slabs' methods were checked, the mean absolute error was 0.72 eV (21% of the mean size) in ωB97M-V, 0.85 (25%) in ωB97M(2) and 0.32 (9.4%) in CCSD(T). On the 3 that burn ligands, the mean absolute error was 1.68 eV (2.7% of the mean size) in ωB97M-V, 1.68 (2.7%) in ωB97M(2) and 0.32 (2.1%) in CCSD(T) (on the 1 that gave a value). No scored case had Rh or Ir.", "enthalpy_at_25_°C_eV": {"CCSD(T)": 3.52, "ωB97M-V": 2.86, "ωB97M(2)": 3.36}}}, "doses": [{"dose": "Ru(tmm)(CO)3", "sum": "Ru(tmm)(CO)3(g) + 3 O* → Ru(s) + 3 CO2(g) + 3 H2(g) + 2 C2*", "steps": [{"step": "Ru(tmm)(CO)3(g) → Ru(tmm)(CO)3*", "rev-vdW-DF2": [-4.77, 0.0, 3.7, 3.7, 3.6], "r²SCAN+rVV10": [-5.42, 0.0, 3.7, 3.7, 3.6], "optB88-vdW": [-4.58, 0.0, 3.7, 3.7, 3.6], "RPBE": [-2.24, 0.0, 3.7, 3.7, 3.6]}, {"step": "Ru(tmm)(CO)3* → Ru(CO)3* + tmm*", "note": "Its lowest proposed path had no saddle. Any further barrier is the height of a pose on that path over the lowest one.", "rev-vdW-DF2": [-0.83, 0.25, 12.3, 12.6, 12.9], "r²SCAN+rVV10": [-0.87, 0.26, 12.2, 12.6, 12.9], "optB88-vdW": [-0.87, 0.34, 11.3, 11.8, 12.2], "RPBE": [-1.05, 0.19, 12.9, 13.1, 13.1], "log10_prefactor": 14.8}, {"step": "Ru(CO)3* → Ru(CO)2* + CO*", "rev-vdW-DF2": [-0.32, 0.03, 12.9, 13.0, 13.0], "r²SCAN+rVV10": [-0.32, 0.05, 12.7, 12.8, 12.9], "optB88-vdW": [-0.2, 0.03, 13.0, 13.0, 13.1], "RPBE": [-0.12, 0.01, 13.0, 13.1, 13.1], "bonds_at_the_saddle": "Ru–C 2.19 Å", "log10_prefactor": 13.3}, {"step": "tmm* → CH2C(CH)CH2* + H*", "rev-vdW-DF2": [-0.32, 0.62, 8.3, 9.2, 9.8], "r²SCAN+rVV10": [-0.43, 0.61, 8.4, 9.3, 9.9], "optB88-vdW": [-0.13, 7.3, 8.4, 9.1], "RPBE": [-0.06, 0.84, 6.0, 7.2, 8.1], "bonds_at_the_saddle": "C–H 1.66 Å", "log10_prefactor": 14.6}, {"step": "CH2C(CH)CH2* → CH2C(C)CH2* + H*", "rev-vdW-DF2": [-0.76, 0.03, 13.0, 13.1, 13.1], "r²SCAN+rVV10": [-0.81, 0.02, 13.0, 13.1, 13.1], "optB88-vdW": [-0.8, 0.03, 13.0, 13.1, 13.1], "RPBE": [-0.77, 0.04, 13.0, 13.1, 13.1], "bonds_at_the_saddle": "C–H 1.45 Å", "log10_prefactor": 13.3}, {"step": "CH2C(C)CH2* → CH2C(C)CH* + H*", "rev-vdW-DF2": [0.58, 1.2, 1.8, 3.8, 5.3], "r²SCAN+rVV10": [0.55, 1.24, 1.4, 3.5, 5.0], "optB88-vdW": [0.63, 1.28, 1.0, 3.2, 4.7], "RPBE": [0.62, 1.26, 1.2, 3.3, 4.8], "bonds_at_the_saddle": "C–H 1.63 Å", "log10_prefactor": 14.4}, {"step": "CH2C(C)CH* → CH2C(C)C* + H*", "rev-vdW-DF2": [-0.11, 0.54, 9.0, 9.8, 10.3], "r²SCAN+rVV10": [-0.21, 0.5, 9.4, 10.1, 10.6], "optB88-vdW": [-0.01, 0.66, 7.7, 8.7, 9.4], "RPBE": [0.01, 0.69, 7.4, 8.5, 9.2], "bonds_at_the_saddle": "C–H 1.65 Å", "log10_prefactor": 14.5}, {"step": "Ru(CO)2* → Ru(CO)* + CO*", "rev-vdW-DF2": [-0.23, 0.05, 11.8, 12.0, 12.0], "r²SCAN+rVV10": [-0.3, 0.03, 12.1, 12.2, 12.2], "optB88-vdW": [-0.16, 0.02, 12.1, 12.2, 12.2], "RPBE": [0.05, 0.05, 11.8, 11.9, 12.0], "bonds_at_the_saddle": "Ru–C 2.24 Å", "log10_prefactor": 12.4}, {"step": "CH2C(C)C* → CHC(C)C* + H*", "rev-vdW-DF2": [0.63, 1.08, 3.4, 5.1, 6.3], "r²SCAN+rVV10": [0.61, 1.11, 3.1, 4.9, 6.1], "optB88-vdW": [0.7, 1.19, 2.2, 4.2, 5.5], "RPBE": [0.7, 1.22, 2.0, 4.0, 5.3], "bonds_at_the_saddle": "C–H 1.72 Å", "log10_prefactor": 14.7}, {"step": "CHC(C)C* → CHCC* + C*", "rev-vdW-DF2": [-1.18, 0.61, 7.2, 8.3, 9.1], "r²SCAN+rVV10": [-1.29, 0.68, 6.5, 7.8, 8.6], "optB88-vdW": [-1.16, 0.69, 6.4, 7.6, 8.5], "RPBE": [-1.2, 0.67, 6.6, 7.8, 8.6], "bonds_at_the_saddle": "C–C 1.91 Å", "log10_prefactor": 13.7}, {"step": "CHCC* → C2* + CH*", "rev-vdW-DF2": [-0.59, 1.07, 2.0, 3.9, 5.2], "r²SCAN+rVV10": [-0.72, 1.1, 1.6, 3.6, 5.0], "optB88-vdW": [-0.48, 1.13, 1.3, 3.3, 4.8], "RPBE": [-0.44, 1.18, 0.7, 2.9, 4.4], "bonds_at_the_saddle": "C–C 2.01 Å", "log10_prefactor": 13.3}, {"step": "Ru(CO)* → Ru* + CO*", "rev-vdW-DF2": [-0.05, 0.19, 10.5, 10.8, 11.1], "r²SCAN+rVV10": [-0.1, 0.19, 10.5, 10.8, 11.1], "optB88-vdW": [-0.01, 0.19, 10.5, 10.9, 11.1], "RPBE": [0.27, 0.27, 9.6, 10.1, 10.5], "bonds_at_the_saddle": "Ru–O 2.94 Å", "log10_prefactor": 12.5}, {"step": "CO* + O* → CO2*", "times": "3", "rev-vdW-DF2": [0.99, 1.53, -3.2, -0.3, 1.6], "r²SCAN+rVV10": [1.0, 1.62, -4.2, -1.2, 0.9], "optB88-vdW": [0.97, 1.52, -3.1, -0.3, 1.7], "RPBE": [0.99, 1.55, -3.4, -0.5, 1.5], "bonds_at_the_saddle": "O–C 1.83 Å", "log10_prefactor": 13.1}, {"step": "CO2* → CO2(g)", "times": "3", "rev-vdW-DF2": [1.19, 1.19, 3.8, 6.0, 7.5], "r²SCAN+rVV10": [1.48, 1.48, 0.7, 3.4, 5.3], "optB88-vdW": [1.13, 1.13, 4.4, 6.5, 7.9], "RPBE": [0.19, 0.19, 13.0, 13.1, 13.1], "log10_prefactor": 16.4}, {"step": "CH* → C* + H*", "rev-vdW-DF2": [-0.01, 0.87, 5.1, 6.5, 7.5], "r²SCAN+rVV10": [-0.07, 0.88, 5.0, 6.5, 7.5], "optB88-vdW": [0.03, 0.93, 4.4, 6.0, 7.1], "RPBE": [0.01, 0.92, 4.6, 6.1, 7.2], "bonds_at_the_saddle": "C–H 1.57 Å", "log10_prefactor": 14.2}, {"step": "2 C* → C2*", "rev-vdW-DF2": [-0.15, 1.61, -4.4, -1.4, 0.7], "r²SCAN+rVV10": [-0.09, 1.7, -5.4, -2.3, 0.0], "optB88-vdW": [-0.25, 1.46, -2.9, -0.1, 1.8], "RPBE": [-0.17, 1.54, -3.7, -0.8, 1.2], "bonds_at_the_saddle": "C–C 2.25 Å", "log10_prefactor": 12.7}, {"step": "2 H* → H2*, with no saddle by assumption", "times": "3", "note": "Many starts of H2* fell apart as they relaxed on the learned potential PET-MAD, so the simulation lets it split and rejoin with no saddle, beside any path that has one. DFT didn't test that.", "reaction_energy_eV": {"rev-vdW-DF2": 0.68, "r²SCAN+rVV10": 0.75, "optB88-vdW": 0.67, "RPBE": 0.64}}, {"step": "H2* → H2(g)", "times": "3", "rev-vdW-DF2": [0.61, 0.61, 7.9, 9.0, 9.7], "r²SCAN+rVV10": [0.76, 0.76, 6.3, 7.6, 8.5], "optB88-vdW": [0.55, 0.55, 8.5, 9.5, 10.1], "RPBE": [0.41, 0.41, 10.0, 10.7, 11.1], "log10_prefactor": 14.3}, {"step": "Ru* → Ru(s)", "reaction_energy_eV": {"rev-vdW-DF2": -0.42, "r²SCAN+rVV10": -0.42, "optB88-vdW": -0.39, "RPBE": -0.36}}]}, {"dose": "H2O", "sum": "11 H2O(g) + 2 C2* → 4 CO2(g) + 11 H2(g) + 3 O*", "steps": [{"step": "H2O(g) → H2O*", "times": "11", "rev-vdW-DF2": [-0.84, 0.0, 5.3, 5.2, 5.2], "r²SCAN+rVV10": [-1.0, 0.0, 5.3, 5.2, 5.2], "optB88-vdW": [-0.83, 0.0, 5.3, 5.2, 5.2], "RPBE": [-0.41, 0.0, 5.3, 5.2, 5.2]}, {"step": "H2O* → OH* + H*", "times": "11", "rev-vdW-DF2": [-0.83, 0.5, 8.8, 9.4, 9.8], "r²SCAN+rVV10": [-0.91, 0.54, 8.4, 9.0, 9.5], "optB88-vdW": [-0.84, 0.55, 8.3, 9.0, 9.5], "RPBE": [-0.77, 0.69, 6.8, 7.7, 8.4], "bonds_at_the_saddle": "O–H 1.33 Å", "log10_prefactor": 13.8}, {"step": "OH* → H* + O*", "times": "11", "rev-vdW-DF2": [-0.39, 0.87, 5.5, 6.8, 7.7], "r²SCAN+rVV10": [-0.43, 0.95, 4.7, 6.1, 7.1], "optB88-vdW": [-0.38, 0.94, 4.7, 6.1, 7.2], "RPBE": [-0.34, 1.01, 4.0, 5.6, 6.7], "bonds_at_the_saddle": "O–H 1.42 Å", "log10_prefactor": 14.4}, {"step": "C2* + O* → CCO*", "times": "2", "rev-vdW-DF2": [0.94, 2.08, -9.1, -5.3, -2.5], "r²SCAN+rVV10": [1.05, 2.27, -11.1, -6.9, -3.9], "optB88-vdW": [0.93, 2.06, -9.0, -5.1, -2.4], "RPBE": [0.85, 2.01, -8.4, -4.7, -2.0], "bonds_at_the_saddle": "C–O 1.93 Å", "log10_prefactor": 13.0}, {"step": "CCO* → CO* + C*", "times": "2", "rev-vdW-DF2": [-0.47, 0.57, 8.2, 9.2, 9.9], "r²SCAN+rVV10": [-0.55, 0.64, 7.4, 8.6, 9.4], "optB88-vdW": [-0.4, 0.54, 8.5, 9.5, 10.2], "RPBE": [-0.33, 0.44, 9.6, 10.4, 10.9], "bonds_at_the_saddle": "C–C 1.89 Å", "log10_prefactor": 14.2}, {"step": "C* + O* → CO*", "times": "2", "rev-vdW-DF2": [0.33, 1.22, -0.2, 2.0, 3.6], "r²SCAN+rVV10": [0.4, 1.34, -1.5, 1.0, 2.7], "optB88-vdW": [0.28, 1.19, 0.2, 2.4, 3.9], "RPBE": [0.35, 1.28, -0.9, 1.5, 3.2], "bonds_at_the_saddle": "C–O 1.93 Å", "log10_prefactor": 12.8}, {"step": "CO* + O* → CO2*", "times": "4", "values": "as above"}, {"step": "CO2* → CO2(g)", "times": "4", "values": "as above"}, {"step": "2 H* → H2*, with no saddle by assumption", "times": "11", "values": "as above"}, {"step": "H2* → H2(g)", "times": "11", "values": "as above"}]}]}, "competing_reactions": {"fastest_steps_of_each_reactant_and_ligand": {"Ru(tmm)(CO)3*": [{"step": "Ru(tmm)(CO)3* → Ru(CO)3* + tmm*", "values": "as above"}, {"step": "Ru(tmm)(CO)3* → Ru(tmm)(CO)2* + CO*", "rev-vdW-DF2": [-1.01, 0.14, 11.5, 11.7, 11.9], "r²SCAN+rVV10": [-1.14, 0.13, 11.6, 11.8, 11.9], "optB88-vdW": [-0.92, 0.16, 11.4, 11.6, 11.7], "RPBE": [-0.73, 0.27, 10.2, 10.6, 10.9], "bonds_at_the_saddle": "Ru–O 2.39 Å", "log10_prefactor": 13.0}, {"step": "Ru(tmm)(CO)3* → Ru(CH2C(CH)CH2)(CO)3* + H*", "rev-vdW-DF2": [-0.66, 7.5, 8.6, 9.3], "r²SCAN+rVV10": [-0.69, 0.73, 7.3, 8.4, 9.2], "optB88-vdW": [-0.62, 0.83, 6.3, 7.5, 8.5], "RPBE": [-0.69, 0.84, 6.1, 7.4, 8.3], "bonds_at_the_saddle": "C–H 1.57 Å", "log10_prefactor": 14.8}, {"step": "Ru(tmm)(CO)3* → Ru(tmm)(CO)3(g)", "rev-vdW-DF2": [4.77, 4.77, -32.4, -23.5, -17.3], "r²SCAN+rVV10": [5.42, 5.42, -39.3, -29.2, -22.1], "optB88-vdW": [4.58, 4.58, -30.4, -21.8, -15.9], "RPBE": [2.24, 2.24, -5.4, -1.2, 1.7], "log10_prefactor": 18.5}], "H2O*": [{"step": "H2O* → OH* + H*", "values": "as above"}, {"step": "H2O* + O* → 2 OH*", "rev-vdW-DF2": [-0.44, 0.48, 7.6, 8.2, 8.7], "r²SCAN+rVV10": [-0.48, 0.53, 7.1, 7.8, 8.4], "optB88-vdW": [-0.46, 0.45, 7.9, 8.5, 8.9], "RPBE": [-0.44, 5.1, 6.2, 7.0], "bonds_at_the_saddle": "O–H 1.22 Å, H–O 1.23 Å", "log10_prefactor": 12.5}, {"step": "H2O* → H2O(g)", "rev-vdW-DF2": [0.84, 0.84, 6.6, 8.0, 9.0], "r²SCAN+rVV10": [1.0, 1.0, 4.9, 6.6, 7.8], "optB88-vdW": [0.83, 0.83, 6.7, 8.1, 9.0], "RPBE": [0.41, 0.41, 11.2, 11.8, 12.2], "log10_prefactor": 15.4}], "tmm*": [{"step": "tmm* → CH2C(CH)CH2* + H*", "values": "as above"}], "CO*": [{"step": "CO* → C* + O*", "rev-vdW-DF2": [-0.33, 0.89, 3.5, 5.1, 6.2], "r²SCAN+rVV10": [-0.4, 0.94, 3.0, 4.7, 5.9], "optB88-vdW": [-0.28, 0.9, 3.3, 5.0, 6.1], "RPBE": [-0.35, 0.93, 3.1, 4.8, 6.0], "bonds_at_the_saddle": "C–O 1.93 Å", "log10_prefactor": 13.0}, {"step": "CO* → CO(g)", "rev-vdW-DF2": [2.17, 2.17, -6.0, -2.1, 0.7], "r²SCAN+rVV10": [2.4, 2.4, -8.5, -4.1, -1.1], "optB88-vdW": [2.03, 2.03, -4.6, -0.9, 1.7], "RPBE": [1.42, 1.42, 2.0, 4.5, 6.3], "log10_prefactor": 17.0}]}, "the_precursor_alone": {"about": "One dose and purge of the precursor on the clean face at 400 °C, in rev-vdW-DF2's simulation.", "gases_given_off_less_taken_up_per_nm2": {"H2(g)": 14, "CO(g)": 14, "Ru(tmm)(CO)3(g)": -4.6, "CO2(g)": 0.017}, "left_on_each_nm2": {"C2*": 9.2}, "one_of_its_routes": "Ru(tmm)(CO)3(g) → Ru(s) + 3 CO(g) + 3 H2(g) + 2 C2*", "steps": [{"step": "Ru(tmm)(CO)3(g) → Ru(tmm)(CO)3*", "values": "as above"}, {"step": "Ru(tmm)(CO)3* → Ru(CO)3* + tmm*", "values": "as above"}, {"step": "Ru(CO)3* → Ru(CO)2* + CO*", "values": "as above"}, {"step": "tmm* → CH2C(CH)CH2* + H*", "values": "as above"}, {"step": "CH2C(CH)CH2* → CH2C(C)CH2* + H*", "values": "as above"}, {"step": "CH2C(C)CH2* → CH2C(C)CH* + H*", "values": "as above"}, {"step": "CH2C(C)CH* → CH2C(C)C* + H*", "values": "as above"}, {"step": "Ru(CO)2* → Ru(CO)* + CO*", "values": "as above"}, {"step": "CH2C(C)C* → CHC(C)C* + H*", "values": "as above"}, {"step": "CHC(C)C* → CCC* + CH*", "rev-vdW-DF2": [-0.85, 0.62, 7.1, 8.2, 9.0], "r²SCAN+rVV10": [-0.93, 0.63, 7.0, 8.1, 8.9], "optB88-vdW": [-0.82, 0.61, 7.2, 8.3, 9.1], "RPBE": [-0.79, 0.62, 7.2, 8.2, 9.0], "bonds_at_the_saddle": "C–C 2.02 Å", "log10_prefactor": 13.7}, {"step": "Ru(CO)* → Ru* + CO*", "values": "as above"}, {"step": "CCC* → C2* + C*", "rev-vdW-DF2": [-0.92, 0.94, 3.4, 5.1, 6.3], "r²SCAN+rVV10": [-1.08, 0.9, 3.9, 5.5, 6.6], "optB88-vdW": [-0.82, 1.04, 2.4, 4.2, 5.5], "RPBE": [-0.85, 1.0, 2.8, 4.6, 5.9], "bonds_at_the_saddle": "C–C 1.91 Å", "log10_prefactor": 13.4}, {"step": "CO* → CO(g)", "times": "3", "values": "as above"}, {"step": "CH* → C* + H*", "values": "as above"}, {"step": "2 C* → C2*", "values": "as above"}, {"step": "2 H* → H2*, with no saddle by assumption", "times": "3", "values": "as above"}, {"step": "H2* → H2(g)", "times": "3", "values": "as above"}, {"step": "Ru* → Ru(s)", "values": "as above"}]}, "by_thermodynamics": {"about": "Each reactant's most favourable overall reaction by itself or with the film, whatever its rate, among the calculated solids and this network's gases, by rev-vdW-DF2's free energy at 300 °C.", "Ru(tmm)(CO)3": {"reaction": "Ru(tmm)(CO)3(g) → Ru(s) + 4 C(s) + 3/2 CO2(g) + 3/2 CH4(g)", "electronic energy, and free energy at 200, 300 and 400 °C with each gas at 1 bar, in eV": {"rev-vdW-DF2": [-3.36, -4.34, -4.53, -4.72], "r²SCAN+rVV10": [-3.42, -4.4, -4.59, -4.78], "optB88-vdW": [-3.28, -4.26, -4.45, -4.64], "RPBE": [-2.65, -3.63, -3.83, -4.01]}, "agreement": "The functionals agree on the sign at 300 °C, where they differ by up to 0.76 eV, or 17% of its mean size."}, "H2O": "none"}, "decomposition_in_the_gas": {"method": "Single points in Gaussian bases in our DFT code, on PBE0-D3(BJ) structures, for the single steps that a search with the learned potential OrbMol-v2 found likeliest. Saddles have transition-state theory's rates, and bonds that break without one a ceiling, from rejoining at every collision. The rates are for 10 Pa of the vapour in 100 Pa of N2, and are forward ones alone, so less is lost where the products rejoin. Surfaces, chains and routes of several steps aren't counted, and can be far faster. Against 5 measured rates of silanes' and aluminium alkyls' eliminations at high pressure, the rates were off by a mean factor of 18.1 in ωB97M-V, 19.8 in PBE0-D3(BJ) and 86.0 in r²SCAN-D4. As free-energy barriers, in ωB97M-V, 8 differences between them of over 0.2 eV (0.68 on average) were 29% off, and 100% had the right sign. So ωB97M-V missed our pass mark (tenfold, with differences under 50% off and 85% right in sign). No transition metal's rate was checked, nor the slowing at low pressure. These rates aren't in the simulation.", "Ru(tmm)(CO)3": {"fastest_at_400_°C": "Ru(tmm)(CO)3 → Ru(tmm)(CO)2 + CO", "log10 of a ceiling on the calculated channels' forward rate per second at 200, 300 and 400 °C": {"ωB97M-V": [-0.9, 2.5, 4.6], "PBE0-D3(BJ)": [-3.2, 0.6, 3.2], "r²SCAN-D4": [-3.7, 0.2, 2.9], "ωB97M(2)": [-2.6, 1.1, 3.6], "CCSD(T)": [-1.5, 2.0, 4.3]}}, "H2O": {"fastest_at_400_°C": "H2O → OH + H", "log10 of a ceiling on the calculated channels' forward rate per second at 200, 300 and 400 °C": {"ωB97M-V": [-45.4, -36.0, -29.4], "PBE0-D3(BJ)": [-44.1, -35.0, -28.5], "r²SCAN-D4": [-44.1, -34.9, -28.5], "ωB97M(2)": [-45.7, -36.3, -29.6], "CCSD(T)": [-45.7, -36.3, -29.6]}}}}, "simulated_growth": {"about": "Simulated every 25 °C. Growth is the metal's atoms a nm² in the last cycle, and counts from 0.15. It's unlimited, as in chemical vapour deposition, if it's over 30 or if a dose of the precursor by itself still deposits over a quarter as much after 200 to 1,900 s of it, on the shared steps, which lack any traps or routes that this cycle's add. That deposit may then still be changing, by tenfold or more. What one reactant deposits otherwise is named at about that share, and etching is a net loss of the metal. Such rates assume an endless supply of gas. Self-limited growth needn't be saturated, since the cycle may clear the residues that stop a reactant by itself. A window is where growth is self-limited, the metal's share of the deposit is within 9 at.% of the film's, the precursor doesn't go on depositing with its residues, and no foreign solid is named. One is named only if it's favoured at the end of every dose (in unlimited growth, of the precursor's), among the elements and the incomplete set of compounds, nearly all binary, that were calculated. The face also has to hold over one atom a nm² of each of its foreign elements, even if only in whole ligands, so a solid may be favoured within a window too. Of several, the one that gains most for each of its atoms is named, though another may be more stable. All four functionals put every checked deposition from a halide, a carbonyl or RuO4 too far uphill, by about half of its enthalpy's mean size, so a lack of growth, or etching, may be false even where they agree.", "doubt": "In the model all sites are alike, and each fragment and top has the best place that was found, so on this face every site can act as the step's edge, and the terraces have no paths of their own. As the precursor lands, a ligand already lets go of much of its hold on the metal, so its binding includes that, and its first barriers aren't those of the whole molecule. Whether a search finds such a form is partly chance, and can make similar precursors' binding differ by over 2 eV. The precursor's carbon has no sink in the model's main runs, so any that stays shuts the face, and limits the growth by assumption. A lack of deposition by the precursor alone, or a window's upper end, is therefore no sign that it's stable. In the other limit, if its carbon can also become graphite with no barrier, which may be too easy, the precursor alone first goes on depositing at 125 °C in rev-vdW-DF2. Only bare C atoms and chains become graphite, so any other fragments can jam the face, and delay that by over 100 K.", "rev-vdW-DF2": {"outcomes": {"50 to 150 °C": "no growth of Ru, with solid C favoured", "175 to 650 °C": "self-limited growth"}, "°C": [100, 150, 200, 250, 300, 350, 400], "Ru in a cycle": [0, 0.01, 2.1, 6.3, 6.4, 6.2, 6.3], "Ru from the precursor alone, with no sink for its carbon": [0.0051, 0, 0, 0, 0, 0, 0], "Ru from the precursor alone, if its residues can form solids, and its carbon graphite, with no barrier": [0.081, 6.2, 61, 980, 10000, 69000, 130000], "C left in broken ligands by its first dose": [15, 17, 17, 18, 18, 18, 18], "at_150_°C_where_the_cycles_give_no_growth": {"left_on_each_nm2": {"O*": 12, "CHCC*": 5.1, "C2*": 1.0, "H*": 0.3}, "most_limiting_step": "None was confirmed. Making C2* + O* → CCO* ten times faster both ways raises the growth a few cycles later from 0.01 to 0.043, the most of 22 tried that pile up no residue, but that gain fades. Over the last 20 of 200 more cycles the mean growth is 0.0091 with that haste, and 0.0082 without. No other step was followed so long."}}, "r²SCAN+rVV10": {"outcomes": {"50 to 200 °C": "no growth of Ru, with solid C favoured", "225 to 650 °C": "self-limited growth"}, "°C": [100, 150, 200, 250, 300, 350, 400], "Ru in a cycle": [0.0091, 0, 0.039, 3.2, 6.3, 6.3, 6.2], "Ru from the precursor alone, with no sink for its carbon": [0, 0, 0, 0, 0, 0, 0], "Ru from the precursor alone, if its residues can form solids, and its carbon graphite, with no barrier": [0.0097, 1.3, 17, 260, 3000, 24000, 130000], "C left in broken ligands by its first dose": [16, 16, 18, 18, 18, 19, 19], "at_200_°C_where_the_cycles_give_no_growth": {"left_on_each_nm2": {"O*": 12, "CHCC*": 3.8, "C2*": 3.1, "H*": 1.4}, "most_limiting_step": "C2* + O* → CCO*, in the dose and purge of H2O. Its barrier on the bare face is 2.27 eV. Made ten times faster both ways, it raises the growth a few cycles later from 0.039 to 0.19, the most of 21 tried that pile up no residue. Over the last 20 of 200 more cycles the mean growth is 0.14 with that haste, and 0.04 without."}}, "optB88-vdW": {"outcomes": {"50 to 100 °C": "no growth of Ru, with solid C favoured", "125 to 150 °C": "no growth of Ru, with solid RuO2 favoured", "175 to 650 °C": "self-limited growth"}, "°C": [100, 150, 200, 250, 300, 350, 400], "Ru in a cycle": [0.0099, 0, 2.6, 6.1, 6.5, 6.2, 6.1], "Ru from the precursor alone, with no sink for its carbon": [0, 0, 0, 0, 0, 0, 0], "Ru from the precursor alone, if its residues can form solids, and its carbon graphite, with no barrier": [0.013, 1.5, 19, 290, 3200, 24000, 130000], "C left in broken ligands by its first dose": [15, 15, 17, 18, 18, 18, 18], "at_150_°C_where_the_cycles_give_no_growth": {"left_on_each_nm2": {"O*": 12, "CHCC*": 5.7, "C2*": 0.11, "H*": 0.064}, "most_limiting_step": "CHCC* → C2* + CH*, in the dose and purge of H2O. Its barrier on the bare face is 1.13 eV. Made ten times faster both ways, it raises the growth a few cycles later from 0.0046 to 0.034, the most of 23 tried that pile up no residue. Over the last 20 of 200 more cycles the mean growth is 0.058 with that haste, and 0.0038 without."}}, "RPBE": {"outcomes": {"50 to 200 °C": "no growth of Ru, with solid C favoured", "225 to 250 °C": "no growth of Ru", "275 to 650 °C": "self-limited growth"}, "°C": [100, 150, 200, 250, 300, 350, 400], "Ru in a cycle": [0, 0, 0.0061, 0.063, 0.45, 2.0, 4.2], "Ru from the precursor alone, with no sink for its carbon": [0.0084, 0, 0, 0, 0, 0, 0], "Ru from the precursor alone, if its residues can form solids, and its carbon graphite, with no barrier": [0.052, 3.6, 35, 420, 4200, 29000, 130000], "C left in broken ligands by its first dose": [12, 13, 15, 15, 14, 14, 13], "at_250_°C_where_the_cycles_give_no_growth": {"left_on_each_nm2": {"C2*": 5.9, "O*": 3.1}, "most_limiting_step": "H2O* → OH* + H*, in the dose and purge of H2O. Its barrier on the bare face is 0.69 eV. Made ten times faster both ways, it raises the growth a few cycles later from 0.063 to 0.21, the most of 25 tried that pile up no residue. Over the last 20 of 200 more cycles the mean growth is 0.21 with that haste, and 0.063 without."}}, "rev-vdW-DF2, if every adsorbate crowds every other": {"50 to 200 °C": "no growth of Ru, with solid C favoured", "225 °C": "self-limited growth", "250 to 450 °C": "no growth of Ru, with solid C favoured", "475 °C": "no growth of Ru, with solid RuO2 favoured", "500 to 650 °C": "self-limited growth"}}, "one_simulated_cycle": {"about": "Cycle 3 of rev-vdW-DF2's simulation at 300 °C, on each nm². Only the largest amounts are given.", "doses": [{"dose": "Ru(tmm)(CO)3", "gases_given_off_less_taken_up": {"CO(g)": 22, "H2(g)": 19, "Ru(tmm)(CO)3(g)": -6.4, "CO2(g)": 4.5, "H2O(g)": 0.055}, "left_after_its_purge": {"C2*": 9.1, "O*": 0.096}}, {"dose": "H2O", "gases_given_off_less_taken_up": {"H2(g)": 47, "H2O(g)": -47, "CO2(g)": 16, "CO(g)": 1.8}, "left_after_its_purge": {"O*": 12}}]}, "simulated_window_up_to_400_°C": {"rev-vdW-DF2": "175 to 400 °C", "r²SCAN+rVV10": "225 to 400 °C", "optB88-vdW": "175 to 400 °C", "RPBE": "275 to 400 °C", "agreement": "All have one, and share 275 to 400 °C.", "rev-vdW-DF2, if every adsorbate crowds every other": "225 °C", "what the precursor's own deposition leaves of each window if its carbon can also become graphite with no barrier": {"rev-vdW-DF2": "none", "r²SCAN+rVV10": "none", "optB88-vdW": "none", "RPBE": "none"}, "caveat": "Within rev-vdW-DF2's window, a long dose of the precursor by itself favours solid C. It might go on decomposing on that solid, which the model can't show, so a real window may end far lower.", "solids_within_a_cycle": "At 300 °C rev-vdW-DF2 favours solid C after Ru(tmm)(CO)3, by 0.84 eV an atom; and RuO2 after H2O, by 0.13 eV an atom. The model keeps such atoms on top, for another dose to remove, so a real film may be less pure, or that solid."}}